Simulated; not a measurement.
{"formula": "FePt4", "space_group": "C2", "property": "Bader charges", "method": {"name": "r²SCAN, with Bader's analysis of the density", "program": "our DFT code", "known_error": "In our tests on over 100 crystals, our DFT code's and VASP's mean charges of an element differed by 0.01 e in the median, and by about 0.3 e at most, in perchlorates, where our DFT code's match a calculation with all the electrons."}, "notes": ["Sites are numbered by element in the order of the structure's list, and are given only where an element's atoms differ by 0.05 e or more.", "A Bader charge is not an oxidation state: in a salt it's usually smaller, and in an alloy it also counts how the atoms share the space.", "Our own script averages the atoms' charges, and gives any maximum of the density on a bond between two like atoms of a non-metal or metalloid to those atoms.", "Electrons between the atoms, as in an electride, count as an atom's unless the density has a maximum there.", "The values leave out spin–orbit coupling.", "The remaining notes are on the crystal's structure and ground state.", "Another structure of this formula, one from Alexandria in space group I4/m, lies 24 meV per atom below the crystal.", "r²SCAN puts the magnetic metals Cr, Fe and Co too low in energy beside many of their compounds, so one that has been made can seem unstable, most of all where that element is among its competing phases.", "r²SCAN can give a metal moments that are too large, or that the real one lacks, and can choose the wrong order."], "structure": {"cell": {"a": 9.508, "b": 4.744, "c": 7.138, "beta": 112.22}, "sites": [["Fe", "4c", 0.105, 0, 0.2124], ["Pt", "2a", 0, 0.5288, 0], ["Pt", "2b", 0, 0.1572, 0.5], ["Pt", "4c", 0.1017, 0.6555, 0.7004], ["Pt", "4c", 0.1881, 0.1546, 0.9076], ["Pt", "4c", 0.2001, 0.5031, 0.3947]], "relaxed_in": "r²SCAN", "starting_structure": "a calculated one from the Alexandria database"}, "values": {"mean_charges_e": {"Fe": 0.99, "Pt": -0.25}, "charges_of_unlike_sites_e": {"Pt1": -0.33, "Pt2": -0.19, "Pt3": -0.17, "Pt4": -0.27, "Pt5": -0.3}, "mean_basin_volumes_Å3": {"Fe": 9.8, "Pt": 16.2}}, "ground_state": {"method": "r²SCAN", "program": "our DFT code", "energy_above_hull_meV_per_atom": 89, "magnetic_order": "ferromagnetic"}, "run_times": {"this_property": ["Our DFT code, r²SCAN single point with Bader charges (10 atoms, 756 k-points, spin-polarised): 1.8 min on 16 vCPUs (AMD EPYC)."]}}